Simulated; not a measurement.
{"film": "amorphous In–Ga–Zn oxide (In:Ga:Zn = 3:2:1)", "defect": "one added H", "method": "Plane-wave PAW DFT in VASP 6.6.1, with the potentials In_d, Ga_d_GW, Zn, O and H, at 450 eV, in a periodic amorphous cell of about 72 metal atoms, made self-consistent at the one k-point (¼, ¼, ¼). Each run begins with a rough one in PBEsol, which in a charged cell gives a BRMIX warning, as it starts from neutral atoms. Every run is a single point at a structure that r²SCAN relaxed in our DFT code, in a cell that a learned potential had quenched. A defect's structure is a minimum from a search about one site. It needn't be the lowest there, nor its charge the stable one. The cell has one defect for about 100 O, and a uniform background cancels any charge. Its O are matched to the perfect film's by the least movement, which also names any vacant site, and a distance from the defect is from the nearest of that site and its H. r²SCAN and LAK are meta-GGAs, and HSE06 is a screened hybrid. A shift is a core electron's binding energy, as XPS sees it, less its element's mean in the perfect cell. An initial-state shift has no hole, and is that of the depth of r²SCAN's 1s level, for the metals too. A shift with the hole comes from the cost in total energy of taking an electron from one atom's O 1s, In 3d, Ga 2p or Zn 2p shell and out of the cell, while the valence electrons relax, without spin, and the atoms and the other core electrons are held. That cost less the 1s level's depth is set against its mean over eight O, or two atoms of that metal, drawn at random from the perfect cell, and the difference is added to the initial-state shift. A defect's cell is aligned with the perfect one on the levels of the half of the atoms that lie furthest from the defect. The atoms described are any hydroxyl's O, the nearest metal to any H on metal and, where electrons are trapped, the nearby metal or pair of metals whose spheres gain most s electrons in r²SCAN. Beside an H, those must also match the metals that hold the electrons in our DFT code. If that leaves no O or no metal, the most changed one is added, which is that within 4 Å whose 1s level the defect moves most, up or down. In, Ga and Zn count as bonded to O within 2.65, 2.35 and 2.5 Å, and to H within 2.45, 2.2 and 2.25, and H to O within 1.3.", "film's_making": "The film is modelled by 8 cubic, periodic and stoichiometric cells of 174 atoms, with no surface and no hydrogen of their own. A learned potential cooled each from a melt, at 10 K/ps from 1,900 to 700 K, at no pressure. r²SCAN relaxed the cells to zero pressure, though a cube keeps a shear stress of about 1 GPa, and aged them: it put a vacancy (neutral, and +2) or a proton at each O, or a hydride beside each metal atom, relaxed, undid that and relaxed again, and kept any form that was over 0.04 eV lower with no O–O or metal–metal bond. A wider search can still find lower ones. A sputtered or ALD film isn't made so, and its structure may differ.", "known_errors": "An initial-state shift can have the wrong sign beside a defect: in our first 450 or so defects, r²SCAN's hole added 0.4 to 1.0 eV at a hydroxyl, and took 0.3 to 1.0 eV from a metal with trapped electrons, 0.2 ± 0.1 from a hydride's metal and 0.1 ± 0.2 from an O beside a vacancy. Beside a charged defect that was alone, with no free carriers, the shifts would be roughly 0.2 eV higher for each positive charge and lower for each negative one, which can be 100% of them, and that isn't added. The few drawn atoms leave the zero of the shifts with a hole unsure by about 0.04 eV, or 8% of a shift of 0.5 eV. In five defects' cells, a cutoff of 600 eV or four k-points moved r²SCAN's shifts by at most 0.01 eV, or 2% of their mean size. Between gases, such shifts were within about 5% of those of PySCF with all electrons, though each metal had only two or three gases. No larger cell was tried, and no second code has repeated a film.", "lab_check": "Against hydroxyls' measured O 1s shifts in eight crystalline hydroxides and oxyhydroxides, r²SCAN's were 14% (0.16 eV) off on average, mostly too small, which passes our bar of 25%. LAK's and HSE06's were 12% off. In amorphous InGaZnO₄, ZnGa₂O₄ and ZnAl₂O₄, seven separations of O 1s from a metal's line, less the same in that metal's own oxide, were 92% (0.23 eV) off in r²SCAN, which misses that bar, though the sources themselves scatter by 0.1 to 0.3 eV. The shifts of metal–metal bonds in GaSe and InSe had the right sign and were 33% too small, but are too few for a test. No shift at a vacancy or a hydride was checked.", "series": "XPS shifts: added H atoms in amorphous In–Ga–Zn oxide (In:Ga:Zn = 3:2:1)", "cell": {"name": "cell 2, site 109", "atoms_with_no_defect": "In36 Ga24 Zn12 O102", "side_Å": 13.08, "film's_density_g/cm³": 6.15}, "charge": "+1", "hydrogen_is": "a hydroxyl", "atoms_within_4_Å_of_the_defect_or_described_below,_by_their_numbers_in_this_cell,_xyz_in_Å": "H 174: 0.00 0.00 0.00; O 127: 0.24 0.53 0.79; O 136: -1.06 -1.18 -1.03; Ga 37: -1.27 1.92 0.81; In 26: -0.66 -0.83 2.35; Zn 68: 2.54 -0.55 -0.51; O 109: -2.29 0.30 1.47; O 153: -2.04 1.58 -0.93; O 156: 1.52 -1.97 -1.25; Ga 41: 0.19 -1.46 -2.41; O 78: 2.33 1.34 -1.05; In 21: -2.98 -0.34 -0.57; O 133: 0.08 -2.70 1.49; In 14: 1.84 2.50 0.59; In 35: -1.38 -3.02 -0.07; O 110: -0.06 3.32 0.22; O 128: 2.91 -0.95 1.32; O 142: 0.82 -0.02 -3.41; O 126: -0.72 2.26 2.70; In 18: 1.26 2.01 -2.97; O 92: 0.70 -0.13 3.84; O 147: 2.26 1.94 2.58; Ga 50: -2.20 1.76 -2.77", "atoms": [{"line": "O 1s of atom 127", "is": "a hydroxyl's O", "neighbours_(and_how_many_O_each_metal_has)": "Ga at 2.05 Å (6 O), In at 2.26 Å (5 O), In at 2.54 Å (5 O); H at 0.984 Å", "from_the_defect_Å": 0.98, "in_the_perfect_film": "Ga at 2.00 Å (6 O), Zn at 2.02 Å (4 O), In at 2.19 Å (5 O), In at 2.35 Å (5 O)", "moved_from_there_Å": 0.19, "initial-state_shift_in_r²SCAN_eV": 0.61, "of_which_the_change_from_the_perfect_film_eV": 0.99, "shift_with_the_hole_eV": {"r²SCAN": 1.19, "LAK": 1.35, "HSE06": 1.22}}, {"line": "Ga 2p of atom 41", "is": "the most changed metal within 4 Å", "neighbours": "O at 1.79, 1.84, 1.87 and 1.87 Å; nearest metal Ga at 3.08 Å", "from_the_defect_Å": 2.82, "in_the_perfect_film": "O at 1.79, 1.84, 1.86 and 1.86 Å; nearest metal Zn at 2.98 Å", "moved_from_there_Å": 0.05, "initial-state_shift_in_r²SCAN_eV": -0.34, "of_which_the_change_from_the_perfect_film_eV": 0.16, "shift_with_the_hole_eV": {"r²SCAN": -0.35, "LAK": -0.38, "HSE06": -0.4}}], "other_atoms_within_4_Å": {"columns": "the atom (and its neighbours), its distance from the defect in Å, its initial-state shift in r²SCAN, and the change in that from the perfect film, in eV", "rows": ["O 136 (In2Ga) 1.89 -0.07 0.28", "Ga 37 (6 O) 2.44 -0.13 0.14", "In 26 (5 O) 2.58 0.33 0.14", "Zn 68 (4 O) 2.64 -0.17 0.13", "O 109 (In3Ga) 2.74 -0.10 0.05", "O 153 (InGa2) 2.74 -0.49 0.10", "O 156 (Ga2Zn) 2.79 -0.32 0.10", "O 78 (In3Zn) 2.89 0.37 0.17", "In 21 (6 O) 3.05 -0.52 0.09", "O 133 (In3Zn) 3.08 0.52 0.06", "In 14 (5 O) 3.16 0.47 0.16", "In 35 (5 O) 3.32 0.40 0.12", "O 110 (In3Ga) 3.33 0.31 0.12", "O 128 (In2Zn) 3.33 0.14 0.11", "O 142 (In3Ga) 3.51 0.47 0.15", "O 126 (Ga2Zn) 3.59 -0.24 0.14", "In 18 (6 O) 3.80 0.17 0.08", "O 92 (In2Ga) 3.90 0.30 0.11", "O 147 (In3Ga) 3.94 0.81 0.15", "Ga 50 (5 O) 3.95 -0.14 0.04"]}, "initial-state_shifts_in_r²SCAN_of_the_cell's_101_O_other_than_a_hydroxyl's": {"mean_change_from_the_perfect_film_of_the_12_within_4_Å_eV": 0.13, "greatest_eV": {"here": 1.0, "at_the_same_sites_in_the_perfect_film": 0.97}, "number_over_+0.8_eV": {"here": 5, "at_the_same_sites_in_the_perfect_film": 3}}, "rough_addition_to_the_shifts_beside_the_defect_if_it_were_alone,_with_no_background_or_free_carriers,_as_a_point_charge_in_the_film's_calculated_static_permittivity_eV": 0.18, "mean_seconds_for_one_hole_on_16_vCPUs,_with_the_last_two_starting_from_r²SCAN's_orbitals": {"the start in PBEsol": 290, "r²SCAN": 541, "LAK": 732, "HSE06": 3380}, "run_times": ["r²SCAN ground state, with core levels and field gradients, in VASP, 2 runs (174 to 175 atoms): 658 to 671 s each on 16 vCPUs (AMD EPYC, Intel Xeon).", "single points with a core hole in r²SCAN, then LAK, then HSE06, in VASP, 2 runs (175 atoms): 4,313 to 5,578 s each on 16 vCPUs (AMD EPYC, Intel Xeon).", "LAK ground state, with core levels and field gradients, in VASP (175 atoms): 1,023 s on 16 vCPUs (AMD EPYC).", "HSE06 ground state, with core levels and field gradients, in VASP (175 atoms): 2,782 s on 16 vCPUs (AMD EPYC)."]}